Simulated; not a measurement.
{"formula": "Zn2SiO4", "space_group": "I-42m", "property": "surface energy and band edges", "of": {"face": "(1 0 1)", "termination": "O, with Zn at 0.29 Å beneath it as cut"}, "method": {"name": "r²SCAN on a slab, with HSE06 for the band edges that are marked so", "program": "dft", "known_error": "In our tests on ten faces, ionisation energies were on average 0.4 eV off in HSE06 and 0.8 in r²SCAN, and up to 1.1 and 1.7 too low (MgO), and seven faces' affinities 0.3 and 0.4 eV off on average, and up to 0.9 and 1.2; the surface energy is untested."}, "notes": ["The cut breaks 9.4 Zn–O (1.97 Å) bonds per nm², for the two new faces together.", "The slab is bare and stoichiometric. A learned potential (PET-OMat) chose its cut and starting positions, from which r²SCAN relaxed it, with its middle held. A reconstruction may have been missed.", "The remaining notes are on the crystal's structure and ground state.", "The gap in r²SCAN is typically 20 to 30% too narrow, by our tests."], "caution": "The crystal's structure or ground state is in some doubt; see the notes after the results.", "values": {"surface_energy_J_per_m2": 0.79, "ionisation_energy_eV": 7.45, "electron_affinity_eV": 4.17, "ionisation_energy_hse06_eV": 8.34, "electron_affinity_hse06_eV": 3.72, "gap_at_face_eV": 3.29, "tensile_surface_stress_averaged_over_directions_N_per_m": -0.8, "outer_atoms_move_out_from_slab_middle_A": {"O": -0.04}}, "structure": {"cell": {"a": 4.727, "c": 7.692}, "sites": [["Zn", "4d", 0, 0.5, 0.25], ["Si", "2a", 0, 0, 0], ["O", "8i", 0.2, 0.2, 0.1215]], "relaxed_in": "r²SCAN", "starting_structure": "a calculated one from the Alexandria database", "slab": {"atoms": 42, "thickness_A": 24.2, "surface_cell": {"a": 4.73, "b": 5.1, "gamma": 117.6}}}, "ground_state": {"method": "r²SCAN", "program": "dft", "energy_above_hull_meV_per_atom": 30, "magnetic_order": "none"}, "notes_on_the_results": {"notes": ["The remaining notes are on the crystal's structure and ground state.", "The crystal lies 30 meV per atom above another structure of this formula, a measured one (COD 9007627) in space group R-3."]}, "run_times": {"this_property": ["The learned potential PET-OMat, first guess at the structure, which DFT may not use (7 atoms): 7 s on 4 vCPUs (Intel Xeon).", "The learned potential PET-OMat, screening and relaxations of candidate slabs, 3 runs (at most 128 atoms): from 64 s (1 face) to 8.7 min (13 faces) on 16 vCPUs, summing to 12 min.", "r²SCAN relaxation in a fixed cell, 6 runs (cell with vacuum): from 11 s (28 atoms, 16 k-points, 5 steps) to 50 s (49 atoms, 8 k-points, 5 steps) on 16 vCPUs, summing to 2.5 min.", "r²SCAN single point, 8 runs: from 17 s (7 atoms, 160 k-points) to 57 s (35 atoms, 15 k-points, cell with vacuum) on 4 vCPUs (Intel Xeon), summing to 4.5 min.", "r²SCAN single point, 4 runs (cell with vacuum): from 30 s (42 atoms, 25 k-points) to 54 s (49 atoms, 10 k-points) on 16 vCPUs, summing to 2.5 min.", "r²SCAN single point with band energies, 3 runs (cell with vacuum): from 21 s (42 atoms, 25 k-points, bands at 24 k-points) to 57 s (77 atoms, 10 k-points, bands at 18 k-points) on 16 vCPUs (AMD EPYC), summing to 1.8 min.", "r²SCAN single point with band energies (7 atoms, 75 k-points, bands at 1 k-point): 8 s on 4 vCPUs (Intel Xeon).", "HSE06 single point with band energies (7 atoms, 75 k-points, bands at 1 k-point): 12 s on 16 vCPUs (Intel Xeon).", "HSE06 single point, 3 runs (cell with vacuum): from 19 s (28 atoms, 9 k-points) to 88 s (35 atoms, 6 k-points) on 16 vCPUs, summing to 2.5 min.", "Together these used 5.9 vCPU-hours.", "These runs were for 3 cuts of its faces together."]}}